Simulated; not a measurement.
{"film": "amorphous In–Ga–Zn oxide (In:Ga:Zn = 2:1:2)", "defect": "one H in an oxygen vacancy", "method": "Plane-wave PAW DFT in VASP 6.6.1, with the potentials In_d, Ga_d_GW, Zn, O and H, at 450 eV, in a periodic amorphous cell of about 72 metal atoms, made self-consistent at the one k-point (¼, ¼, ¼). Each run begins with a rough one in PBEsol, which in a charged cell gives a BRMIX warning, as it starts from neutral atoms. Every run is a single point at a structure that r²SCAN relaxed in our DFT code, in a cell that a learned potential had quenched. A defect's structure is a minimum from a search about one site. It needn't be the lowest there, nor its charge the stable one. The cell has one defect for about 100 O, and a uniform background cancels any charge. Its O are matched to the perfect film's by the least movement, which also names any vacant site, and a distance from the defect is from the nearest of that site and its H. r²SCAN and LAK are meta-GGAs, and HSE06 is a screened hybrid. A quadrupole coupling, as NMR sees it, is C_Q = eQV_zz/h, where V_zz is the largest principal value in size of the electric field gradient at the nucleus, with the atoms at rest and no spin. η is that tensor's asymmetry, from 0 to 1, and near 1 the sign of C_Q means little. Q is 2.85783 for ²H, −25.58 for ¹⁷O, 772 for ¹¹⁵In, 107 for ⁷¹Ga and 122 for ⁶⁷Zn, in mb (Pyykkö, Mol. Phys. 116, 1328, 2018), the last good to 8%. The cores are frozen, so their polarisation is left out. The atoms described are any H, any hydroxyl's O, the nearest metal to any H on metal and, where electrons are trapped, the nearby metal or pair of metals whose spheres gain most s electrons in r²SCAN. Beside an H, those must also match the metals that hold the electrons in our DFT code. If that leaves no O or no metal, the most changed one is added, which is that within 4 Å whose 1s level the defect moves most, up or down. In, Ga and Zn count as bonded to O within 2.65, 2.35 and 2.5 Å, and to H within 2.45, 2.2 and 2.25, and H to O within 1.3.", "film's_making": "The film is modelled by 7 cubic, periodic and stoichiometric cells of 161 atoms, with no surface and no hydrogen of their own. A learned potential cooled each from a melt, at 10 K/ps from 1,900 to 700 K, at no pressure. 1 more of this film's cells was dropped for beginning to crystallise. r²SCAN relaxed the cells to zero pressure, though a cube keeps a shear stress of about 1 GPa, and aged them: it put a vacancy (neutral, and +2) or a proton at each O, or a hydride beside each metal atom, relaxed, undid that and relaxed again, and kept any form that was over 0.04 eV lower with no O–O or metal–metal bond. A wider search can still find lower ones. A sputtered or ALD film isn't made so, and its structure may differ.", "known_errors": "Against PySCF's r²SCAN with all electrons in 11 small molecules, the gradients at In, Ga and Zn were on average 10 to 12% too small with the usual potentials, and 2 to 4% with semicore ones, which free the next s and p shells. With either they were about 4% too small at O, and 3% too large at H. In four cells of amorphous InGaZnO₄, semicore potentials raised In's by 10%, Ga's by 9% and Zn's by 4%. No value here is corrected for that. In five defects' cells with the usual potentials, a cutoff of 600 eV or four k-points moved an element's in r²SCAN by under 1% on average. No larger cell was tried, and no second code has repeated a film.", "lab_check": "Against seven measured couplings of Zn, Ga and O in crystalline oxides and hydroxides, r²SCAN's median miss was 20%, which misses our bar of 15%, LAK's 20% and HSE06's 18%. r²SCAN's were 20 to 26% too small at three Ga, 43% at the one Zn, and up to 17% too large at three O. With semicore potentials, which we tried afterwards, its median miss was 18%. We found none at In or H, or in a film.", "series": "Quadrupole couplings: single H atoms in oxygen vacancies in amorphous In–Ga–Zn oxide (In:Ga:Zn = 2:1:2)", "cell": {"name": "cell 6, site 117", "atoms_with_no_defect": "In28 Ga14 Zn28 O91", "side_Å": 12.82, "film's_density_g/cm³": 6.03}, "charge": "+1", "hydrogen_is": "H on metal", "metals_about_the_vacant_site_in_the_perfect_film": "In2Zn", "atoms_within_4_Å_of_the_defect_or_described_below,_by_their_numbers_in_this_cell,_xyz_in_Å": "the vacant site: -0.24 -0.12 0.03; H 160: 0.00 0.00 0.00; Zn 66: 1.58 0.46 0.90; In 7: 0.23 -1.00 -1.68; In 16: -1.20 1.49 1.05; O 146: -0.56 -1.89 1.99; O 111: 0.51 1.43 2.24; O 81: 1.06 0.91 -2.34; Zn 52: -1.64 -2.62 0.48; O 97: -2.51 0.13 1.87; O 148: -1.02 2.75 -0.50; O 113: 2.26 -1.30 1.44; O 124: -0.64 -2.92 -1.16; O 76: 2.07 -1.99 -1.19; O 75: 2.71 1.62 -0.15; O 103: -1.78 -1.00 -2.59; In 18: 0.07 2.75 -2.21; Ga 41: -1.82 -1.14 3.07; Ga 36: 1.11 -2.62 2.21; O 144: -3.49 -1.90 -0.03; Zn 42: 2.97 1.36 -2.03; Ga 30: -4.05 -0.41 0.97; O 122: -4.10 0.75 -0.49", "nuclei": [{"nucleus": "²H of atom 160", "is": "an H on metal", "neighbours_(and_how_many_O_each_metal_has)": "Zn at 1.87 Å (3 O), In at 1.97 Å (5 O), In at 2.18 Å (4 O); nearest O at 2.71 and 2.73 Å", "C_Q_MHz": {"r²SCAN": 0.033, "LAK": 0.035, "HSE06": -0.035}, "η": {"r²SCAN": 0.98, "LAK": 0.96, "HSE06": 0.97}}, {"nucleus": "¹⁷O of atom 111", "is": "the most changed O within 4 Å", "neighbours_(and_how_many_O_each_metal_has)": "Ga at 1.84 Å (4 O), Zn at 1.97 Å (3 O), In at 2.08 Å (4 O)", "from_the_defect_Å": 2.7, "in_the_perfect_film": "Ga at 1.81 Å (4 O), Zn at 2.00 Å (4 O), In at 2.11 Å (5 O)", "moved_from_there_Å": 0.04, "in_the_perfect_film_in_r²SCAN": {"C_Q_MHz": 4.71, "η": 0.76}, "C_Q_MHz": {"r²SCAN": 5.17, "LAK": 4.68, "HSE06": 5.44}, "η": {"r²SCAN": 0.66, "LAK": 0.68, "HSE06": 0.67}}, {"nucleus": "⁶⁷Zn of atom 66", "is": "the nearest metal to an H on metal", "neighbours": "O at 1.92, 1.96 and 1.97 Å; H at 1.87 Å; nearest metal In at 2.96 Å", "from_the_defect_Å": 1.87, "in_the_perfect_film": "O at 1.96, 1.97, 2.00 and 2.00 Å; nearest metal In at 2.90 Å", "moved_from_there_Å": 0.12, "in_the_perfect_film_in_r²SCAN": {"C_Q_MHz": 11.9, "η": 0.75}, "C_Q_MHz": {"r²SCAN": 27.3, "LAK": 27.4, "HSE06": 27.2}, "η": {"r²SCAN": 0.2, "LAK": 0.2, "HSE06": 0.21}}], "other_atoms_within_4_Å": {"columns": "the atom (and its neighbours), its distance from the defect in Å, C_Q in MHz in the perfect film in r²SCAN, the same here in r²SCAN, LAK and HSE06, and η here in r²SCAN", "rows": ["In 7 (5 O and 1 H, was 6 O) 1.97 -206 -40 -40 -43 0.53", "In 16 (4 O and 1 H, was 5 O) 2.13 232 221 219 236 0.95", "O 146 (Ga2Zn) 2.65 6.81 6.08 5.76 6.21 0.49", "O 81 (In3Zn) 2.73 -1.85 -1.76 -1.65 -1.85 0.57", "Zn 52 (4 O) 2.90 13.6 14.4 14.6 14.6 0.74", "O 97 (InGa2) 2.94 4.30 4.89 4.56 5.10 0.34", "O 148 (In2Zn) 2.97 4.26 5.07 4.47 5.38 0.32", "O 113 (Ga2Zn2) 2.98 -2.37 -2.52 -2.42 -2.58 0.42", "O 124 (In3Zn) 3.06 1.97 -1.41 -1.42 -1.34 0.74", "O 76 (In2GaZn) 3.11 3.64 3.87 3.65 4.02 0.70", "O 75 (GaZn2) 3.16 4.16 4.23 3.83 4.42 0.40", "O 103 (In3Zn) 3.16 2.45 2.22 2.11 2.38 0.75", "In 18 (5 O, was 4 O) 3.53 243 227 224 241 0.70", "Ga 41 (4 O) 3.57 -16.0 -18.2 -18.3 -19.1 0.73", "Ga 36 (4 O) 3.58 17.8 21.4 21.5 22.1 0.52", "O 144 (InGaZn2) 3.71 -0.98 -1.18 -1.10 -1.28 0.41", "Zn 42 (4 O) 3.85 -17.5 -18.3 -18.5 -19.2 0.40", "Ga 30 (4 O) 3.94 -15.9 -17.4 -17.4 -18.3 0.25", "O 122 (In2Ga) 3.99 4.10 4.25 3.93 4.50 0.62"]}, "run_times": ["r²SCAN ground state, with core levels and field gradients, in VASP, 2 runs (161 atoms): 481 to 683 s each on 16 vCPUs (AMD EPYC, Intel Xeon).", "LAK ground state, with core levels and field gradients, in VASP (161 atoms): 612 s on 16 vCPUs (AMD EPYC).", "HSE06 ground state, with core levels and field gradients, in VASP (161 atoms): 3,840 s on 16 vCPUs (AMD EPYC)."]}